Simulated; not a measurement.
{"formula": "CuNiSbSe3", "space_group": "P2_12_12_1", "property": "relaxed structure and formation energy", "method": {"name": "r²SCAN", "program": "dft", "known_error": "On compounds other than oxides and halides in our tests, it missed measured formation enthalpies by 0.06 eV per atom and volumes by 1.6% on average. Its competing phases and elements may have used any of our builds. Put on one zero, their energies agreed within 0.13 meV per atom in nine of ten, but about one magnetic run in fifty ended in another state."}, "notes": ["A learned potential took the relaxation's first steps, and DFT finished it. No distortion of lower symmetry was looked for, except any that an order of spins or orbitals brings, so the crystal may be unstable against one.", "The values with spin–orbit coupling rest on a further run, with no atom moved. All the others leave it out.", "The hull is built from a list of measured and predicted phases of these elements, in the same method. Most of those were relaxed by a learned potential and then loosely by DFT, which in a few left the potential's cell as it was.", "In our tests the cohesive energies of 22 transition metals missed by 0.4 eV per atom on average, and a compound carries its elements' errors in proportion.", "A label such as Se1 counts that element's sites, in the structure's order.", "Our list of phases has no other structure of this formula, so none was compared.", "r²SCAN puts Cu's and Ag's filled d levels too high, so such a compound's gap is typically 0.6 to 1.1 eV too narrow, and can close."], "caution": "Some of these results are doubtful; see the notes after them.", "structure": {"cell": {"a": 5.09, "b": 7.824, "c": 12.961}, "sites": [["Cu", "4a", 0.0239, 0.1174, 0.4394], ["Ni", "4a", 0.0153, 0.6352, 0.7471], ["Sb", "4a", 0.0622, 0.1308, 0.1382], ["Se", "4a", 0.2168, 0.1306, 0.9106], ["Se", "4a", 0.2202, 0.3796, 0.7024], ["Se", "4a", 0.2306, 0.6296, 0.9065]], "relaxed_in": "r²SCAN", "before_relaxation": {"source": "a calculated one from the Open Quantum Materials Database", "space_group": "P2_12_12_1", "cell": {"a": 5.025, "b": 7.874, "c": 13.033}, "sites": [["Cu", "4a", 0.0276, 0.1118, 0.4416], ["Ni", "4a", 0.0147, 0.6398, 0.7466], ["Sb", "4a", 0.0857, 0.1263, 0.1403], ["Se", "4a", 0.2207, 0.1395, 0.9111], ["Se", "4a", 0.2239, 0.384, 0.7024], ["Se", "4a", 0.2344, 0.6319, 0.9055]]}}, "values": {"formation_energy_eV_per_atom": -0.277, "energy_above_hull_meV_per_atom": 18, "cohesive_energy_eV_per_atom": 3.39, "band_gap_eV": 0.36, "gap_is_direct": false, "least_direct_gap_eV": 0.38, "density_g_per_cm3": 6.19, "volume_Å3_per_atom": 21.51, "magnetic_order": "none", "formation_energy_with_spin_orbit_eV_per_atom": -0.273, "band_gap_with_spin_orbit_eV": 0.34, "least_direct_gap_with_spin_orbit_eV": 0.34, "dimensions_of_bonding": 3, "is_polar": false, "nearest_neighbours_Å": {"Ni–Se": 2.33, "Cu–Se": 2.38, "Sb–Se": 2.64}, "neighbours": {"Cu": "4 Se (3 at 2.38 and 1 at 2.40 Å) [CuSe₄ tetrahedron, angles 101 to 118°]", "Ni": "4 Se at 2.33 to 2.36 Å and 1 Sb at 3.16 Å [NiSe₄ square]", "Sb": "4 Se (3 at 2.64 to 2.71 and 1 at 3.05 Å) and 1 Ni at 3.16 Å [SbSe₄, all to one side, with angles of 75 to 155°]", "Se1": "1 Ni at 2.36 Å, 1 Cu at 2.38 Å and 2 Sb at 2.64 and 3.05 Å", "Se2": "2 Ni at 2.33 and 2.35 Å, 1 Cu at 2.40 Å and 1 Sb at 2.70 Å", "Se3": "1 Ni at 2.34 Å, 2 Cu at 2.38 Å and 1 Sb at 2.71 Å"}, "shortest_distances_of_other_pairs_Å": {"Cu–Cu": 3.64, "Cu–Sb": 3.85, "Ni–Ni": 3.92, "Cu–Ni": 3.93}, "lowest_mixture_of_other_formulas": [{"formula": "CuSbSe2", "space_group": "Pnma", "share_of_atoms": 0.444, "formation_energy_eV_per_atom": -0.251, "structure_is_from": "the Materials Project"}, {"formula": "CuNi2Se4", "space_group": "Fd-3m", "share_of_atoms": 0.389, "formation_energy_eV_per_atom": -0.337, "structure_is_from": "Alexandria"}, {"formula": "NiSbSe", "space_group": "P2_13", "share_of_atoms": 0.167, "formation_energy_eV_per_atom": -0.31, "structure_is_from": "the Materials Project"}], "energy_above_that_mixture_meV_per_atom": 18}, "notes_on_the_results": {"notes": ["With a gap as narrow as this crystal's, r²SCAN can put the wrong valley lowest, as it does in Ge.", "Through its 4 Se, Cu shares corners with 2 Cu (Cu–Se–Cu 100°), 5 Ni and 5 Sb. Through its 4 Se, Ni shares edges with 2 Sb, and corners with 5 Cu, 2 Ni (Ni–Se–Ni 114°) and 1 Sb. Through its 4 Se, Sb shares edges with 2 Ni, and corners with 5 Cu, 1 Ni and 2 Sb (Sb–Se–Sb 114°).", "The formation energy is relative to fcc Cu, ferromagnetic fcc Ni, rhombohedral Sb and trigonal Se.", "No lower state came from starting with parallel spins.", "The band gap is indirect, from a point near k = (0.4, 0.17, 0.06) to a point near k = (0.36, 0, 0). At their nearest, the two edges' k-points lie 0.15 Å⁻¹ apart. The least direct gap lies at a point near k = (0.36, 0, 0). Here k is in the reciprocal axes of the conventional cell.", "Spin–orbit coupling changes the gap by at most a third, and on average narrows the direct gaps by under a third of the least one, so the bands are taken not to be inverted by it. Its band edges weren't searched for again with spin–orbit coupling, so its gap with that may be too wide."]}, "run_times": {"relaxation_and_ground_state": ["The learned potential PET-OMat, first guess at the structure, which DFT may not use (24 atoms): 12 s on 4 vCPUs (AMD EPYC).", "r²SCAN single point, 4 runs (24 atoms, 24 k-points): from 29 s (light settings) to 1.7 min (spin-polarised) on 4 vCPUs (Intel Xeon), summing to 4.2 min.", "r²SCAN single point, 2 runs (24 atoms): 38 s (80 k-points) and 41 s (96 k-points) on 16 vCPUs (Intel Xeon).", "r²SCAN relaxation (24 atoms, 40 k-points, 8 steps): 32 s on 16 vCPUs (Intel Xeon).", "r²SCAN single point with band energies, 3 runs (24 atoms, 48 k-points): from 22 s (bands at 7 k-points) to 85 s (bands at 80 k-points) on 16 vCPUs (Intel Xeon), summing to 2.4 min.", "r²SCAN+SOC single point with band energies (24 atoms, 24 k-points, bands at 14 k-points): 1.9 min on 16 vCPUs (Intel Xeon).", "Together these used 1.9 vCPU-hours."]}}